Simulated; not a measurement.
{"material": "amorphous SiO₂/largely crystalline HfO₂ with an oxide layer of 75% Sn and 25% Lu", "family": "dipole layers between amorphous silica and largely crystalline hafnia", "design": {"dopant": "Lu", "codopant": "Sn", "share": 75}, "added_cations_1e14_per_cm2": {"Lu": 1.81, "Sn": 5.44}, "method": "Learned potentials made this structure. NEP89 quenched the two films, and PET-MAD relaxed them, and then, with every mass set to 25 u, melted the middle of the stack at 5000 K, held it at 3200 K for 4.5 ps, cooled it to 1400 K in 9 ps and then to 100 K, and relaxed it. r²SCAN at 500 eV (PAW, Γ point, dipole correction) then relaxed it for up to 12 steps, towards 0.12 eV/Å. Atoms tagged 0 stayed where the potentials put them, and those tagged 2 moved as one body. The undoped stacks' and crystalline oxides' values were calculated beforehand in the DFT code, with the same PAW files. A threshold shift is the vacuum step of a blank, which is the same stack with a layer of HfO₂, less this stack's.", "check_against_measurements": "This method missed its check: for six elements, differences between mean shifts were 0.32 V off, where 0.25 was allowed and predicting no change gives 0.44. That supports a large change's direction, and not its size. The other quantities are unchecked. No measured shift was compared for Lu. No measured shift was compared for Sn.", "limits": "There is no silicon channel, gate metal or fixed charge, and the layer was put at the interface by hand. The potentials have no explicit long-range electrostatics. PET-MAD's energies favour large dipoles more than r²SCAN's do, so it probably exaggerates differences between layers. The slab's free faces can set its gap. The melt's height is fixed by an assumed volume for each oxide, which the added thickness mostly repeats.", "note": "This is one small glass. Its step scatters from glass to glass by 0.6 to 1.2 V, depending on the layer, so only the mean of many is a prediction. A state's shares are as the DFT code divides it among the atoms, and another division would give other shares.", "zero_of_the_shifts": "The blank only adds HfO₂ to HfO₂, which should shift nothing, yet its vacuum step lies 0.26 ± 0.05 V from that of the stack with no layer, for an unknown cause. So the zero of these shifts is unsure by about that much, and those from the blank were mostly more negative than the measured ones. This layer's mean shift is negative from the blank and positive from the stack with no layer, so the calculation doesn't show which way it moves a threshold.", "threshold_shift_of_all_cells_V": {"mean": -0.09, "standard_error": 0.071, "cells": 122, "mean_from_the_stack_with_no_layer": 0.162}, "r2SCAN": {"vacuum_step_hafnia_less_silica_eV": -1.86, "slab_gap_eV": 3.337, "highest_filled_state_shares": {"Si": 0.01, "O": 0.95, "Hf": 0.02, "Sn": 0.02, "Lu": 0.0}, "lowest_empty_state_shares": {"Si": 0.01, "O": 0.6, "Hf": 0.08, "Sn": 0.3, "Lu": 0.02}, "threshold_shift_V": 0.317, "largest_force_left_eV_per_angstrom": 1.128, "dopants": {"Lu": {"effective_coordination_number": 5.06, "oxygen_bond_angstrom": 2.246, "share_of_its_oxygens_on_Si": 0.18, "share_of_its_oxygens_on_Hf": 0.73}, "Sn": {"effective_coordination_number": 4.94, "oxygen_bond_angstrom": 2.026, "share_of_its_oxygens_on_Si": 0.12, "share_of_its_oxygens_on_Hf": 0.79}}, "Si_O_Si_bridges": 46, "oxygens_on_one_Si": 4, "O_O_bonds": 0}, "structure_from_the_learned_potentials": {"cell_angstrom": [10.5, 10.5, 29.0], "elements": "Si O Si Si Si O O O O Si O O Si O O O O O Si O O Si O O Si Si O Si O Si O O O O Si O O Si O Si O O O Si Si O Si Si Si O Si O O O Si O O O O O O O O Si O O O O O Si O O Hf O Hf O O O O O O Hf O O O Hf Hf O Hf O O Hf Hf Hf O O Hf O Hf O O Hf Hf Hf O Hf O O O Hf O O Hf Hf Hf O O O O O O Hf O O Hf O O O O O O O O O O Hf O O Hf Hf O O O O O Sn O O O O O Lu O Sn Sn O Sn O O O O Lu Sn O Sn O O", "tags": "00001001110001000001110011011001110110111000011011000011100110111100100022121212221221212222211121112112212222112212212112211122222111111211111111111111111111111111111", "positions_angstrom": [[8.664, 9.329, 6.125], [10.185, 8.838, 6.065], [7.684, 6.596, 5.978], [7.259, 2.282, 8.404], [8.323, 8.534, 11.499], [2.057, 10.131, 6.046], [5.978, 1.662, 7.611], [2.352, 5.892, 11.201], [4.164, 7.617, 11.864], [2.779, 2.346, 9.009], [9.453, 3.037, 5.132], [3.985, 9.291, 7.522], [4.941, 5.082, 6.152], [9.894, 10.025, 9.623], [10.035, 4.465, 7.381], [1.264, 8.725, 8.11], [8.048, 9.364, 7.646], [1.68, 3.224, 8.178], [7.469, 8.053, 8.445], [3.506, 10.393, 12.171], [3.511, 7.36, 9.332], [2.2, 0.47, 11.416], [6.226, 5.941, 5.635], [8.746, 0.332, 5.515], [5.197, 4.395, 9.121], [3.77, 6.543, 10.721], [8.416, 2.32, 7.289], [8.846, 0.528, 10.39], [4.107, 3.217, 9.238], [5.539, 1.998, 6.065], [4.389, 0.881, 5.794], [3.612, 8.636, 15.704], [0.401, 7.514, 10.14], [7.713, 1.225, 9.505], [3.386, 0.126, 6.836], [2.358, 1.776, 10.459], [0.392, 4.969, 9.797], [2.026, 5.938, 5.999], [7.992, 10.131, 11.463], [4.602, 9.214, 11.809], [6.692, 3.691, 9.056], [6.88, 1.986, 5.142], [7.811, 8.13, 5.377], [4.512, 8.522, 8.823], [0.859, 4.606, 8.295], [9.622, 1.771, 11.052], [10.469, 2.083, 12.404], [1.22, 8.806, 6.489], [0.774, 6.126, 10.859], [4.907, 5.41, 10.38], [9.922, 4.499, 5.752], [8.8, 5.603, 5.356], [1.813, 5.718, 7.6], [5.887, 7.891, 8.304], [9.503, 7.2, 13.085], [0.542, 3.576, 12.336], [5.654, 9.373, 13.017], [4.932, 5.23, 7.755], [3.539, 5.602, 5.533], [1.802, 9.709, 10.48], [1.09, 0.909, 12.509], [0.9, 5.006, 5.236], [4.905, 9.408, 10.178], [0.682, 9.008, 9.583], [7.971, 8.015, 9.986], [9.83, 8.591, 12.25], [4.967, 3.49, 5.841], [1.839, 7.519, 5.746], [5.738, 3.462, 17.812], [8.409, 1.913, 5.718], [7.998, 6.759, 7.593], [3.024, 1.074, 8.079], [6.265, 5.232, 22.342], [7.376, 3.482, 22.052], [6.896, 0.068, 19.453], [10.098, 10.48, 21.854], [1.178, 5.237, 20.13], [7.707, 1.733, 23.866], [1.654, 0.674, 15.453], [4.898, 1.73, 23.818], [10.097, 3.475, 21.85], [3.6, 10.479, 23.441], [9.894, 7.009, 18.499], [2.128, 10.479, 22.049], [7.378, 10.484, 22.052], [8.447, 6.516, 19.851], [1.013, 1.729, 22.331], [4.024, 5.114, 19.629], [1.015, 8.729, 22.334], [2.456, 8.73, 23.864], [2.455, 1.732, 23.857], [8.852, 3.479, 23.439], [1.014, 5.228, 22.332], [9.814, 3.088, 19.788], [8.785, 1.426, 19.814], [4.744, 1.2, 15.571], [6.265, 8.734, 22.34], [7.924, 7.265, 12.493], [4.659, 2.948, 14.433], [0.572, 3.358, 18.259], [4.849, 10.482, 21.858], [5.184, 6.951, 19.414], [1.436, 7.009, 19.026], [8.852, 10.482, 23.441], [7.709, 5.23, 23.868], [2.433, 3.961, 18.908], [10.15, 1.73, 23.811], [4.899, 5.231, 23.817], [2.127, 6.979, 22.05], [6.262, 1.733, 22.341], [6.867, 0.81, 17.6], [8.683, 4.647, 19.555], [3.601, 6.978, 23.442], [3.598, 3.479, 23.441], [10.377, 0.059, 19.353], [10.095, 6.978, 21.85], [4.898, 8.729, 23.814], [2.334, 5.515, 17.703], [2.456, 5.229, 23.863], [9.975, 1.116, 17.412], [10.09, 9.153, 16.348], [8.854, 6.98, 23.442], [7.708, 8.736, 23.868], [0.896, 1.659, 20.251], [5.415, 3.619, 19.831], [1.741, 10.412, 18.241], [4.847, 6.98, 21.857], [10.15, 5.228, 23.807], [4.847, 3.48, 21.859], [2.128, 3.481, 22.046], [10.15, 8.725, 23.81], [4.97, 6.521, 17.351], [8.624, 9.632, 18.751], [3.345, 7.9, 19.406], [6.246, 1.804, 20.274], [8.895, 7.368, 16.533], [3.785, 2.463, 19.405], [7.377, 6.983, 22.058], [8.474, 10.436, 16.671], [1.018, 2.231, 16.526], [0.947, 8.844, 20.157], [6.654, 3.436, 15.169], [6.385, 5.407, 20.3], [2.926, 2.759, 17.08], [5.853, 2.306, 12.975], [7.532, 2.107, 13.955], [3.04, 3.381, 13.538], [7.146, 7.068, 18.596], [0.558, 3.623, 15.296], [0.008, 6.085, 12.337], [6.115, 8.768, 20.232], [5.593, 9.64, 15.06], [9.428, 1.955, 13.656], [1.465, 4.526, 13.801], [1.687, 9.48, 16.369], [7.952, 5.647, 16.403], [3.236, 6.564, 16.14], [2.099, 6.224, 14.53], [7.489, 0.436, 14.964], [4.52, 4.884, 15.368], [9.589, 7.025, 14.652], [3.14, 9.983, 19.859], [4.648, 1.669, 17.537], [1.662, 7.663, 17.102], [6.169, 4.978, 16.502], [4.764, 0.004, 18.628], [7.411, 8.664, 16.192]]}, "structure_after_r2SCAN": {"cell_angstrom": [10.5, 10.5, 29.0], "elements": "Si O Si Si Si O O O O Si O O Si O O O O O Si O O Si O O Si Si O Si O Si O O O O Si O O Si O Si O O O Si Si O Si Si Si O Si O O O Si O O O O O O O O Si O O O O O Si O O Hf O Hf O O O O O O Hf O O O Hf Hf O Hf O O Hf Hf Hf O O Hf O Hf O O Hf Hf Hf O Hf O O O Hf O O Hf Hf Hf O O O O O O Hf O O Hf O O O O O O O O O O Hf O O Hf Hf O O O O O Sn O O O O O Lu O Sn Sn O Sn O O O O Lu Sn O Sn O O", "tags": "00001001110001000001110011011001110110111000011011000011100110111100100022121212221221212222211121112112212222112212212112211122222111111211111111111111111111111111111", "positions_angstrom": [[8.664, 9.329, 6.125], [10.185, 8.838, 6.065], [7.684, 6.596, 5.978], [7.259, 2.282, 8.404], [8.097, 8.632, 11.648], [2.057, 10.131, 6.046], [5.978, 1.662, 7.611], [2.313, 5.929, 11.196], [4.231, 7.624, 11.802], [2.783, 2.339, 9.008], [9.453, 3.037, 5.132], [3.985, 9.291, 7.522], [4.941, 5.082, 6.152], [9.913, 9.928, 9.57], [10.035, 4.465, 7.381], [1.264, 8.725, 8.11], [8.048, 9.364, 7.646], [1.68, 3.224, 8.178], [7.469, 8.053, 8.445], [3.675, 10.291, 12.187], [3.507, 7.371, 9.327], [2.354, 0.386, 11.425], [6.226, 5.941, 5.635], [8.746, 0.332, 5.515], [5.188, 4.39, 9.117], [3.739, 6.531, 10.703], [8.416, 2.32, 7.289], [9.026, 0.584, 10.258], [4.1, 3.222, 9.224], [5.539, 1.998, 6.065], [4.389, 0.881, 5.794], [4.472, 7.653, 15.189], [0.417, 7.46, 10.082], [7.779, 1.228, 9.496], [3.386, 0.126, 6.836], [2.479, 1.69, 10.46], [0.388, 4.896, 9.784], [2.026, 5.938, 5.999], [8.22, 10.378, 11.563], [4.761, 9.184, 11.65], [6.684, 3.68, 9.064], [6.88, 1.986, 5.142], [7.811, 8.13, 5.377], [4.512, 8.522, 8.823], [0.859, 4.606, 8.295], [9.979, 1.796, 10.716], [10.654, 2.057, 12.183], [1.22, 8.806, 6.489], [0.72, 6.07, 10.826], [4.881, 5.398, 10.379], [9.922, 4.499, 5.752], [8.8, 5.603, 5.356], [1.813, 5.718, 7.6], [5.887, 7.891, 8.304], [9.485, 7.096, 12.999], [0.892, 3.498, 12.211], [6.19, 9.164, 12.457], [4.932, 5.23, 7.755], [3.539, 5.602, 5.533], [1.853, 9.627, 10.526], [1.202, 0.827, 12.475], [0.9, 5.006, 5.236], [4.903, 9.499, 10.06], [0.731, 8.953, 9.597], [7.778, 8.167, 10.094], [9.708, 8.509, 12.156], [4.967, 3.49, 5.841], [1.839, 7.519, 5.746], [6.665, 2.551, 17.353], [8.409, 1.913, 5.718], [7.998, 6.759, 7.593], [3.024, 1.074, 8.079], [7.196, 4.099, 21.848], [8.308, 2.349, 21.557], [7.774, -1.035, 18.991], [11.029, 9.347, 21.36], [2.207, 4.172, 19.666], [8.639, 0.6, 23.371], [2.305, -0.405, 14.884], [5.83, 0.596, 23.323], [11.028, 2.342, 21.355], [4.532, 9.346, 22.946], [10.819, 5.95, 18.198], [3.06, 9.346, 21.554], [8.31, 9.351, 21.558], [9.395, 5.283, 19.489], [1.945, 0.596, 21.836], [5.012, 4.073, 19.223], [1.946, 7.596, 21.839], [3.388, 7.597, 23.369], [3.387, 0.599, 23.362], [9.784, 2.346, 22.944], [1.946, 4.095, 21.838], [10.766, 1.822, 19.252], [9.683, 0.203, 19.397], [5.602, -0.006, 15.117], [7.197, 7.6, 21.846], [7.792, 7.368, 12.776], [5.035, 2.005, 14.234], [1.695, 2.211, 17.873], [5.78, 9.349, 21.363], [6.097, 5.905, 18.952], [2.365, 5.986, 18.633], [9.784, 9.349, 22.946], [8.641, 4.098, 23.373], [3.443, 3.003, 18.421], [11.082, 0.597, 23.316], [5.831, 4.098, 23.322], [3.058, 5.846, 21.555], [7.194, 0.6, 21.847], [7.8, 0.022, 17.187], [9.707, 3.449, 19.063], [4.533, 5.846, 22.947], [4.53, 2.346, 22.946], [11.237, -1.127, 18.682], [11.027, 5.845, 21.356], [5.83, 7.596, 23.319], [3.267, 4.521, 17.235], [3.387, 4.096, 23.368], [10.761, 0.304, 17.024], [10.955, 8.299, 16.396], [9.786, 5.847, 22.947], [8.64, 7.603, 23.373], [1.79, 0.411, 19.757], [6.397, 2.545, 19.342], [2.7, 9.532, 17.647], [5.779, 5.847, 21.363], [11.082, 4.095, 23.312], [5.779, 2.347, 21.364], [3.059, 2.348, 21.551], [11.082, 7.592, 23.315], [5.886, 5.572, 16.928], [9.404, 8.532, 18.222], [4.302, 6.902, 19.012], [7.159, 0.726, 19.794], [9.442, 6.598, 16.512], [4.744, 1.408, 18.77], [8.308, 5.85, 21.563], [9.249, 9.653, 16.122], [1.964, 1.163, 16.101], [1.886, 7.809, 19.621], [7.082, 2.334, 14.797], [7.39, 4.308, 19.799], [4.018, 1.747, 16.28], [6.04, 1.493, 12.598], [7.782, 1.047, 13.293], [3.536, 2.57, 13.201], [8.199, 5.99, 18.142], [1.29, 2.621, 15.069], [-0.299, 5.958, 12.073], [7.071, 7.638, 19.761], [6.42, 8.569, 14.529], [9.476, 2.012, 13.276], [2.104, 3.775, 13.708], [2.526, 8.464, 15.891], [8.682, 4.873, 15.783], [4.129, 5.657, 15.746], [2.72, 5.483, 14.319], [8.32, -0.533, 14.363], [5.218, 4.088, 14.897], [9.923, 6.861, 14.506], [4.018, 9.035, 19.32], [5.748, 0.618, 17.014], [2.632, 6.739, 16.781], [6.983, 3.992, 15.911], [5.757, -1.067, 18.156], [8.036, 7.969, 16.016]]}, "run_times": ["melt and quench of 2 cells with the learned potential PET-MAD, 64 runs (167 atoms): 2,305 to 6,877 s each on 4 vCPUs (AMD EPYC, Intel Xeon).", "r²SCAN relaxation, 128 runs (167 atoms): 154 to 1,148 s each on 16 vCPUs (AMD EPYC, Intel Xeon).", "HSE06 single point, 4 runs (167 atoms): 559 to 958 s each on 16 vCPUs (AMD EPYC, Intel Xeon)."]}